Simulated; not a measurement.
{"formula": "SbOF3", "space_group": "Immm", "property": "electric field gradients and quadrupole couplings", "method": {"name": "r²SCAN+rVV10", "program": "dft", "known_error": "In our tests on 74 crystals, 83 quadrupole couplings of various elements lay typically 10% from the measured ones, and within 25% four times in five, though small ones can be far off."}, "notes": ["The gradients are for atoms at rest. Vzz is the tensor's principal value of largest size. A coupling is the size of eQVzz/h, for the isotope's tabulated quadrupole moment Q (Stone, IAEA, INDC(NDS)-0833, 2021). A site's number counts its element's sites in the structure's order.", "Spin–orbit coupling is left out, which can move the gradients at and beside Sb. In our tests it moved some heavy elements' by next to nothing, and Bi's in Bi₂Se₃ by over half.", "The remaining notes are on the crystal's structure and ground state.", "The gap of a halide in r²SCAN+rVV10 is typically 25 to 35% too narrow, by our tests."], "caution": "The crystal's structure or ground state is in some doubt; see the notes after the results.", "values": {"sites": {"Sb": {"Vzz_1e21_V_per_m2": 33.5, "asymmetry": 0.15, "Vzz_axis": "along b (towards a neighbouring F)", "isotope": "121Sb", "quadrupole_coupling_size_MHz": 440, "highest_NQR_line_MHz": 131}, "O": {"Vzz_1e21_V_per_m2": 18.3, "asymmetry": 0.2, "isotope": "17O", "quadrupole_coupling_size_MHz": 11.3, "highest_NQR_line_MHz": 3.36}, "F1": {"Vzz_1e21_V_per_m2": 19.8, "asymmetry": 0.02}, "F2": {"Vzz_1e21_V_per_m2": 18.4, "asymmetry": 0.13}}}, "structure": {"cell": {"a": 3.748, "b": 4.066, "c": 8.143}, "sites": [["Sb", "2a", 0, 0, 0], ["O", "2b", 0, 0.5, 0.5], ["F", "2d", 0.5, 0, 0.5], ["F", "4i", 0, 0, 0.2293]], "relaxed_in": "r²SCAN+rVV10", "starting_structure": "a calculated one from the Materials Project"}, "ground_state": {"method": "r²SCAN+rVV10", "program": "dft", "energy_above_hull_meV_per_atom": 37, "magnetic_order": "none"}, "notes_on_the_results": {"notes": ["By Löwdin's projections, Sb's p orbital along the axis of Vzz holds 0.49 electrons, and the two across it 0.52 each on average. These counts move charge from anions to cations, so they compare only between sites with like neighbours, and to about 0.03 electron. In our tests an imbalance of under 0.2 electron followed the gradient poorly.", "The remaining notes are on the crystal's structure and ground state.", "Another structure of this formula, one built by analogy with a form of IOF₃, in space group P2_12_12_1, whose strongest bonds, judged by their lengths, form a three-dimensional network, lies 31 meV per atom below the crystal."]}, "run_times": {"this_property": ["r²SCAN+rVV10 single point with electric field gradients (5 atoms, 600 k-points): 6 s on 4 vCPUs (Intel Xeon).", "r²SCAN+rVV10 single point (5 atoms, 600 k-points): 8 s on 4 vCPUs (Intel Xeon).", "Together these used 56 vCPU-seconds."]}}